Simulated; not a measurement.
{"formula": "In6MoO12", "space_group": "R-3", "property": "point defect", "of": {"defect": "Cl on O's site", "site": ["O", "18f", 0.0172, 0.1768, 0.8814]}, "method": {"name": "HSE06 supercell at one k-point, with the atoms held where r²SCAN left them after a search in PBEsol, and corrected for its size", "program": "VASP 6.6.1, with our DFT code for the band gap and the permittivities, and pydefect 0.10.1 for the correction"}, "notes": ["Charges from +1 to −1 were calculated, in a supercell of 76 atoms whose images lie 9.5 Å apart. There, at one mean-value k-point, away from Γ, VASP relaxed eleven defect structures with PBEsol, and then, with r²SCAN, the best at each charge that the defect held. A relaxation stops, often at its first step in the second functional, once it is predicted to gain under 4 meV more in the first or 8 meV in the second, and that gain is counted. One that runs out of steps may have up to 50 meV left. The size correction (after Kumagai and Oba) uses a static permittivity of 21 to 99 by axis. Of two sites it is on the one that is lowest at a charge of +1, by 0.69 eV in PBEsol. Its other charges were started only there, and on another site its levels may differ.", "Only the nearest neighbours are listed, so longer bonds may be left out.", "In such a compound of Mo, HSE06's gap may be too wide as well as too narrow, and the levels' depths err with it.", "The remaining notes are on the crystal's structure and ground state.", "The gap in r²SCAN is typically 20 to 30% too narrow, by our tests."], "caution": "Some of these results are doubtful; see the notes after them.", "structure": {"cell": {"a": 9.508, "c": 8.951}, "sites": [["In", "18f", 0.0336, 0.2497, 0.6445], ["Mo", "3a", 0, 0, 0], ["O", "18f", 0.0172, 0.1768, 0.8814], ["O", "18f", 0.0195, 0.2187, 0.3946]], "relaxed_in": "r²SCAN", "starting_structure": "a calculated one from the Alexandria database"}, "values": {"host_band_gap_eV": 3.67, "stable_charges": null, "transition_levels": [{"charges": "+1/0", "above_valence_band_eV": null, "below_conduction_band_eV": null}]}, "ground_state": {"method": "r²SCAN", "program": "our DFT code", "energy_above_hull_meV_per_atom": 32, "magnetic_order": "none"}, "notes_on_the_results": {"notes": ["VASP then ran HSE06 on two of the defect's structures and on the perfect cell, with the atoms held. Those are the states that were stable in r²SCAN or might become so, and the hybrid hasn't tested any other charge. The valence-band top is the perfect cell's highest level, moved by r²SCAN's step from its k-point to the true top, and the gap of 3.7 eV is HSE06's by our DFT code.", "The study in r²SCAN has these doubts. An electron traps itself beside it by 0.68 eV, and in the perfect crystal by 0.64 eV, so the defect hardly binds it, and the energy and levels at a charge of 0 aren't counted. The hybrid ran only on its structures, so a level beside a charge of 0 isn't settled here either.", "As the Fermi level rises through the gap, the defect's charge seems to go from +1 to 0. (+1/0) isn't settled, and came out 3.11 eV above the valence-band top and 0.56 eV below the conduction-band bottom. No negative state was found to be stable in the gap (but no starting structure put a second electron into the first one's distortion).", "Counting from the valence-band top, the study from r²SCAN's energies, in the same gap, has (+1/0) at 2.99 eV. That study's energy at a charge of 0 isn't plain r²SCAN's, whose self-interaction tends to spread a carrier. The trapped electron's energy is taken from its orbital, as calculated in the same structure without that carrier. Not all of that study's levels are settled.", "At a charge of +1, it has 3 In at 2.45 to 2.70 Å, 1 Mo at 2.50 Å and 7 O at 2.75 to 2.94 Å, where O had 1 Mo at 1.92 Å, 3 In at 2.21 to 2.81 Å and 7 O at 2.66 to 3.07 Å, and lies 0.3 Å off the site. At a charge of 0, with one unpaired electron and 85% of the atoms' spin on one Mo, it has 3 In at 2.45 to 2.71 Å, 1 Mo at 2.48 Å and 7 O at 2.76 to 2.95 Å, where O had 1 Mo at 1.92 Å, 3 In at 2.21 to 2.81 Å and 7 O at 2.66 to 3.07 Å, and lies 0.3 Å off the site.", "With self-interaction taken out, the study in r²SCAN traps an electron 0.68 eV from the conduction-band bottom, at a charge of 0. Methods can differ by half an eV or more on such a carrier, even on one structure.", "At a charge of −1 the extra electrons spread widely from each of the search's usual starting structures that settled in PBEsol, whose conduction band lies too low. So four distorted starting structures were relaxed again at a k-point where that band lies 0.06 eV higher. None gave a settled structure with those electrons localised in the gap. A DX centre isn't ruled out."], "on_the_method": {"known_error": "Twenty donors' levels were 0.13 eV from measured ones on average, but the eight deeper than 0.1 eV were 0.3 off and the worst 1.2."}}, "run_times": {"this_property": ["Our DFT code, r²SCAN single point (19 atoms, 54 k-points): 9 s on 4 vCPUs (Intel Xeon 6975P-C).", "Our DFT code, HSE06 single point with band energies (19 atoms, 54 k-points, bands at 3 k-points): 57 s on 16 vCPUs (AMD EPYC).", "Our DFT code, r²SCAN single point with band energies (19 atoms, 100 k-points, bands at 4 k-points): 5 s on 16 vCPUs (Intel Xeon).", "Our DFT code, r²SCAN DFPT Γ-point phonons, permittivity and Born charges with their ground state (19 atoms, 81 k-points, further k-points of its own for the field's response): 62 s on 16 vCPUs (AMD EPYC).", "Our DFT code, r²SCAN DFPT Γ-point phonons with their ground state (19 atoms, 275 k-points): 84 s on 16 vCPUs (AMD EPYC).", "pydefect, finite-size charge corrections, 19 runs: 2 to 3 s each on 4 vCPUs, summing to 46 s.", "Its runs, timed or not, include those on the perfect crystal, and the semilocal search for the defect's structures."]}}